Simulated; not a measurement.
{"formula": "PtCu6Au5", "space_group": "Immm", "property": "Bader charges", "method": {"name": "r²SCAN, with Bader's analysis of the density", "program": "our DFT code", "known_error": "In our tests on over 100 crystals, our DFT code's and VASP's mean charges of an element differed by 0.01 e in the median, and by about 0.3 e at most, in perchlorates, where our DFT code's match a calculation with all the electrons."}, "notes": ["A Bader charge is not an oxidation state: in a salt it's usually smaller, and in an alloy it also counts how the atoms share the space.", "Our own script averages the atoms' charges, and gives any maximum of the density on a bond between two like atoms of a non-metal or metalloid to those atoms.", "Electrons between the atoms, as in an electride, count as an atom's unless the density has a maximum there.", "The values leave out spin–orbit coupling."], "values": {"mean_charges_e": {"Pt": -0.48, "Cu": 0.36, "Au": -0.33}, "mean_basin_volumes_Å3": {"Pt": 17.8, "Cu": 10.9, "Au": 17.7}}, "structure": {"cell": {"a": 3.976, "b": 7.252, "c": 11.911}, "sites": [["Pt", "2a", 0, 0, 0], ["Cu", "4h", 0, 0.2541, 0.5], ["Cu", "8l", 0, 0.2478, 0.1642], ["Au", "2d", 0.5, 0, 0.5], ["Au", "4i", 0, 0, 0.3331], ["Au", "4j", 0.5, 0, 0.1663]], "relaxed_in": "r²SCAN", "starting_structure": "a calculated one from the Alexandria database"}, "ground_state": {"method": "r²SCAN", "program": "our DFT code", "energy_above_hull_meV_per_atom": 0, "magnetic_order": "none"}, "run_times": {"this_property": ["Our DFT code, r²SCAN single point with Bader charges (12 atoms, 540 k-points): 20 s on 16 vCPUs (AMD EPYC)."]}}